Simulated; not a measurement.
{"formula": "Ni2MnIrO8", "space_group": "Cmmm", "property": "optical response and colour of a metal", "method": {"name": "r²SCAN+U (U = 2.4 eV on Ni and 1.7 eV on Mn)", "program": "dft", "known_error": "In our tests on 21 metals, its reflectance near 633 nm missed the measured one by 4 percentage points in the median, but by 19 to 28 in copper, TiN and AuAl₂, and in an earlier test by 38 in VN."}, "notes": ["The spectrum is that of independent particles, without local fields or spin–orbit coupling. The free electrons' damping isn't calculated, but taken as 0.1 eV. The transitions between bands are smeared by 0.1 eV, and their lifetimes, which would smooth peaks and dips, are left out.", "A reflectance is a flat surface's at normal incidence, and the colour is that of its mirror reflection in daylight. They and ε are means over polarisations. The film is free-standing and has that mean ε, and the sunlight is AM1.5G. The sphere is far smaller than the wavelength, and a value for a range is a mean over photon energy.", "These are the figures of the magnetic order that is given, and can change much with that order. The plasma energy and colour can be far off if the moments are false.", "The lowest plasmon is taken as the first energy at which ε₁ rises through zero with an ε₂ under 2, or under 5 if that zero is sharp. The strongest peak of energy loss can lie far higher.", "The remaining notes are on the crystal's structure and ground state.", "r²SCAN+U can choose the wrong magnetic order, or give one to a crystal that really has none."], "caution": "The crystal's structure or ground state is in some doubt; see the notes after the results.", "values": {"unscreened_plasma_energy_of_free_electrons_eV": 2.14, "least_unscreened_plasma_energy_over_polarisations_eV": 1.79, "polarisation_of_plasmon_and_onset": "along a", "lowest_plasmon_eV": 7.87, "interband_onset_eV": null, "reflectance_percent": {"450 nm": 27, "550 nm": 33, "633 nm": 37, "650 nm": 38}, "permittivity_at_633_nm": {"ε1": 2.0, "ε2": 9.5}, "interband_ε2": {"0.5 eV": 20, "0.75 eV": 19, "1 eV": 14, "1.25 eV": 13, "1.5 eV": 12, "2 eV": 9.2, "3 eV": 4.3, "5 eV": 5.7}, "colour_CIELAB": {"L*": 64, "a*": 2, "b*": 9, "C*": 9}, "sunlight_absorbed_by_an_opaque_piece_percent": 62, "daylight_through_a_10_nm_film_percent": 49, "width_of_hyperbolic_range_eV": 0.0, "absorption_of_a_small_sphere_in_water_um2_per_um3": {"400 to 700 nm": 22, "700 to 1350 nm": 8.7}, "mean_interband_ε2_from_800_to_2500_nm": 15}, "structure": {"cell": {"a": 6.232, "b": 6.453, "c": 5.949}, "sites": [["Ni", "4k", 0, 0, 0.2443], ["Mn", "2b", 0.5, 0, 0], ["Ir", "2c", 0.5, 0, 0.5], ["O", "4g", 0.2068, 0, 0], ["O", "4h", 0.2052, 0, 0.5], ["O", "8n", 0, 0.3114, 0.2464]], "relaxed_in": "r²SCAN+U (U = 2.4 eV on Ni and 1.7 eV on Mn)", "starting_structure": "a calculated one from the Alexandria database"}, "ground_state": {"method": "r²SCAN+U", "program": "dft", "energy_above_hull_meV_per_atom": 98, "magnetic_order": "ferrimagnetic"}, "notes_on_the_results": {"notes": ["The free electrons' plasma energy is 2.14 eV (2.6 along a, 2.0 along b and 1.8 along c). The plasmon is given for light polarised along a, where the crystal conducts best. That polarisation's ε₁ first rises through zero at 0.55 eV, but with an ε₂ of 40 that is too damped to count as a plasmon. The lowest zero that is sharp, or has little loss, is the plasmon at 7.87 eV. By axis, the lowest plasmons are: 7.87 eV (a zero at 0.55 eV is too damped) along a, none under 8 eV (a zero at 0.74 eV is too damped) along b and none under 8 eV (a zero at 0.31 eV is too damped) along c.", "Up to 8 eV, the mean ε₂ of the transitions between bands has local peaks of 6.6 at 4.6 eV and 5.0 at 7.0 eV. For light polarised along a, the ε₂ of the transitions between bands is already over 1 at 0.3 eV, the lowest energy that is looked at, so no onset is given. A clear window, in which it stays under 1 just above the plasmon, is looked for only where the plasmon lies under 5 eV.", "At 633 nm, by axis, ε is 5.1 + 15i along a, 2.3 + 5.3i along b and −1.3 + 8.4i along c. Depending on the polarisation, it reflects 44% along a, 25% along b and 43% along c, a contrast of 19 points.", "Between 0.5 and 5 eV, a small sphere of it in water absorbs with its most prominent peak at 3.34 eV, where its cross-section for each volume is 29 μm² per μm³ and ε is 0.79 + 4.1i for the polarisation that absorbs most. By 5 eV that cross-section has risen further, to 45. The sphere's plasmon needs ε₁ near −3.5 and a small ε₂.", "From 1.52 eV to 3.02 eV, ε₁ is negative for one polarisation and positive for another, and that is the widest of several such stretches. But to count as hyperbolic it has to be larger in size than ε₂ in both, and no such range is 0.05 eV wide. Within that stretch it comes nearest at 2.68 eV, where ε is −4.0 + 7.0i along a, 3.3 + 3.6i along b and 3.1 + 2.7i along c.", "The remaining notes are on the crystal's structure and ground state.", "Against the structure on which the magnetic orders were first compared, the lowest one's relaxation shifts atoms by up to 0.06 Å.", "The crystal comes out as a metal with its U, which suits insulators: a U favours moments, and an order of charges or orbitals that would open a gap can be missed."]}, "run_times": {"this_property": ["r²SCAN+U single point with independent-particle optics (12 atoms, 768 k-points, 384-point k-mesh for the optics, 120 bands, k·p interpolation between the k-points, spin-polarised): 74 s on 16 vCPUs (AMD EPYC)."]}}